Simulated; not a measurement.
{"formula": "Cr2Ru3Rh4", "space_group": "P-1", "property": "magnetic ground state among collinear orders", "method": {"name": "r²SCAN", "program": "dft", "known_error": "On metals of V to Ni other than oxides and halides in our tests, it told rightly whether a magnet has a net moment or is an antiferromagnet in 82 of 96, made strong magnets' net moments 14% too large on average, and gave moments to 13 of 22 that have no magnetic order. Its competing phases and elements may have used any of our builds. Put on one zero, their energies agreed within 0.13 meV per atom in nine of ten, but about one magnetic run in fifty ended in another state."}, "notes": ["The moments are spins alone, and a site's is that within a sphere whose radius is about 0.4 of its atom's shortest bond.", "A label such as Cr1 counts that element's sites, in the structure's order.", "r²SCAN puts the magnetic metals Cr, Fe and Co too low in energy beside many of their compounds, so one that has been made can seem unstable, most of all where that element is among its competing phases.", "Plain r²SCAN's moments in the antiferromagnetic metals that we tested were about right where the measured ones are large, but 1 to 2 μB too high where those are about 2 μB or less. Plain r²SCAN also gives moments, small or large, to many metals that have no magnetic order."], "caution": "Some of these results are doubtful; see the notes after them.", "values": {"magnetic_order": "antiferromagnetic", "kind_of_order_is_decided_in_this_method": true, "net_moment_μB_per_formula_unit": 0.0, "site_moments_μB": {"Cr1": [2.42, -2.42], "Cr2": [2.44, -2.44], "Ru1": [0.42, -0.42], "Ru2": [0.1, -0.1], "Ru3": [0.24, -0.24], "Rh1": [0.13, -0.13], "Rh2": [0.04, -0.04], "Rh4": [0.07, -0.07]}, "list_of_orders": [{"order": "the ground state's order (spins opposed in all of the Cr1–Cr2 pairs at 2.76 Å, all at 2.79 Å, none of the Cr1–Cr1 pairs at 3.70 Å and all of the Cr2–Cr2 pairs at 4.56 Å)", "energy_meV_per_magnetic_atom": -78}, {"order": "spins opposed in all of the Cr1–Cr2 pairs at 2.76 Å, all at 2.79 Å, none of the Cr1–Cr1 pairs at 3.70 Å and none of the Cr2–Cr2 pairs at 4.56 Å", "energy_meV_per_magnetic_atom": -77}, {"order": "spins opposed in all of the Cr1–Cr2 pairs at 2.76 Å, all at 2.79 Å, all of the Cr1–Cr1 pairs at 3.70 Å and all of the Cr2–Cr2 pairs at 4.56 Å", "energy_meV_per_magnetic_atom": -62}, {"order": "parallel spins on Cr1 and Cr2 with Ru2 opposed", "energy_meV_per_magnetic_atom": 0}]}, "structure": {"cell": {"a": 4.651, "b": 6.881, "c": 8.332, "alpha": 71.53, "beta": 73.99, "gamma": 89.79}, "sites": [["Cr", "2i", 0.1713, 0.2545, 0.4981], ["Cr", "2i", 0.2755, 0.0267, 0.2797], ["Ru", "2i", 0.0544, 0.4778, 0.7204], ["Ru", "2i", 0.2694, 0.8624, 0.611], ["Ru", "2i", 0.3879, 0.8054, 0.0549], ["Rh", "2i", 0.0571, 0.2995, 0.0574], ["Rh", "2i", 0.1659, 0.0868, 0.8266], ["Rh", "2i", 0.3853, 0.6411, 0.3889], ["Rh", "2i", 0.4968, 0.4114, 0.1709]], "relaxed_in": "r²SCAN", "starting_structure": "a calculated one from the Alexandria database"}, "ground_state": {"method": "r²SCAN", "program": "dft", "energy_above_hull_meV_per_atom": 70}, "notes_on_the_results": {"notes": ["By their coarse meshes of k-points, the list's energies can be several meV off.", "Spins are opposed in all of the Cr1–Cr2 pairs at 2.67 Å and in all at 2.71 Å.", "This is the lowest state found from 36 collinear starts. The list's distances and energies, per Cr, are from rougher runs with fewer k-points, on the structure relaxed from parallel spins. With the two compared states relaxed and with the full k-points, this state lies 99 meV per Cr below the state whose large Cr spins are parallel. The list leaves out further states, from −55 up."]}}